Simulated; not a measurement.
{"kind": "a ferroelectric domain wall in a random alloy", "material": "Al₀.₆₆₇Yb₀.₃₃₃N", "phase": "wurtzite (P6₃mc), whose non-polar parent has flat hexagonal layers. That phase is assumed, and needn't be the stable one, nor switch in practice", "condition": "on its own relaxed lattice", "wall": "180° wall on (10-10), the zigzag inversion boundary IDB*", "method": "Plane-wave PAW DFT at 0 K, with no applied field and no zero-point energy, in the DFT code, whose builds are named with the runs below. The main method is r²SCAN+rVV10, on whose forces the structures were relaxed. The periodic cell has 216 sites and two walls, and is 26 Å long. It holds one random arrangement (number 1), with the guests spread evenly over the planes, and its lattice is the single domain's, relaxed in the host's shape. The wall's energy is the mean of four walls, from two cells in which the domains have changed places, so that the alloy's local preference for either domain cancels. One wall was then put at four places, 2.9 Å apart, which climbing elastic bands join, with the wall held flat, so that all the rows of atoms in one plane reverse together. A wall that moves row by row meets lower barriers. The learned potential PET-MAD proposed starts and steps. It relaxed 6 shaken copies of each single domain, 11 of each place of the wall and several starting paths for each band, and DFT tried the lowest. A copy of a single domain in which a row had reversed wasn't counted, though in a rich alloy one can be lower. The values in r²SCAN, PBEsol, LDA and HSE06 are single points on the main method's structures, stretched as each one's lattice of the pure host is, which tend to agree better than separate relaxations would. In a rich alloy the pure host's stretch leaves the other methods under stress. The DFT code's energies are on a shifted 2×2×1 k-mesh, at a cutoff of 540 eV (510 in HSE06). Its search for lower electronic states was on for each of those points, which were closed shells, without spin. Yb's 4f shell is held in the core, as in a 3+ ion.", "numerical_checks": "One arrangement in a small cell is only a sample. Along one series of AlScN the wall's energy strayed from a smooth trend by up to about 20%. Barriers hold only for the cell that is named, since in AlN eight lone defects' effects on one changed by 100% of their mean size, on average, in a cell of twice the area.", "series": ["The 180° wall on (10-10), the zigzag inversion boundary IDB*, in AlN alloyed with Yb, in arrangement 1, changing the share of its Al that is replaced", "The 180° wall on (10-10), the zigzag inversion boundary IDB*, in AlN with about 33% of its Al replaced, in arrangement 1, changing the guests"], "lab_check": "No measured barrier or binding energy was found, nor any directly measured wall energy, so those are unchecked. The main method met five of six marks on walls' structure and gap, which were set beforehand. At GaN's (10-10) wall one domain's Ga layers lie 7.5 pm along c from the other's N layers, against a measured 8 ± 1 (7% less), and the wall expands by 4.7 pm, against 0 ± 4, which is the miss (1.7% of the planes' spacing; Labat et al., doi:10.1021/acsnano.5b03857). That plane is lower than (11-20), as is seen. The gap there is unchanged within 0.4%, where luminescence suggests a fall of 0.55% (arXiv:1607.04036). That met its mark only barely, so small changes of a gap shouldn't be trusted. In GaN with 31% Sc, the steps between facing columns are 2% larger for the metals, and 15% smaller for N, than those imaged in a film that its authors modelled at that share (arXiv:2312.08645).", "wall_energy_mJ_per_m2": {"r²SCAN+rVV10": 155, "r²SCAN": 147, "PBEsol": 145, "LDA": 153, "HSE06": 145}, "mean_barrier_of_the_three_steps_in_both_directions_mJ_per_m2": {"r²SCAN+rVV10": 371, "r²SCAN": 372, "PBEsol": 335, "LDA": 350, "HSE06": 371}, "agreement": "The methods agree on the sign of the wall's energy, and span 6% of the largest value. The methods agree on the sign of the mean barrier to one step of the wall, and span 10% of the largest value.", "frame": "The wall lies in the xy plane, with the domain A above it and B below, and a step moves it upwards, so that B grows. From the non-polar parent, A's cations are shifted against its anions towards +x, and B's towards −x, and at a 90° wall both towards +z as well. A row is a line of atoms along x.", "steps": [{"band": 1, "cations_in_the_rows_that_reverse": {"Al": 8, "Yb": 4}, "barrier_upwards_and_downwards_eV": {"r²SCAN+rVV10": [2.215, 3.137], "r²SCAN": [2.245, 3.153], "PBEsol": [2.016, 2.864], "LDA": [2.066, 2.933], "HSE06": [2.232, 3.188]}}, {"band": 2, "cations_in_the_rows_that_reverse": {"Al": 8, "Yb": 4}, "barrier_upwards_and_downwards_eV": {"r²SCAN+rVV10": [2.668, 2.384], "r²SCAN": [2.697, 2.414], "PBEsol": [2.457, 2.178], "LDA": [2.513, 2.233], "HSE06": [2.712, 2.403]}}, {"band": 3, "cations_in_the_rows_that_reverse": {"Al": 8, "Yb": 4}, "barrier_upwards_and_downwards_eV": {"r²SCAN+rVV10": [2.177, 1.575], "r²SCAN": [2.157, 1.56], "PBEsol": [1.922, 1.392], "LDA": [1.997, 1.453], "HSE06": [2.106, 1.48]}}], "in_r²SCAN+rVV10": {"lattice_Å": {"a": 3.327, "c": 5.101}, "shift_between_the_domains_as_a_share_of_the_pure_host's": 0.916, "wall's_area_in_the_cell_Å2": 101.8, "pure_host's_wall_energy_mJ_per_m2": 257, "bonds_and_charges": {"about": "An ion's neighbours are the counter-ions within 1.27 times the mean of its three shortest bonds.", "in_a_single_domain": {"Al": {"ions_by_number_of_neighbours": {"4": 72}, "shortest_mean_longest_bond_Å": [1.826, 1.924, 2.145], "least_and_most_Bader_charge": [2.47, 2.5]}, "N": {"least_and_most_Bader_charge": [-2.5, -1.82]}, "Yb": {"ions_by_number_of_neighbours": {"4": 29, "5": 7}, "shortest_mean_longest_bond_Å": [2.096, 2.207, 2.769], "least_and_most_Bader_charge": [1.88, 1.97]}}, "within_2.9_Å_of_the_walls": {"Al": {"ions_by_number_of_neighbours": {"4": 32}, "shortest_mean_longest_bond_Å": [1.828, 1.917, 2.146], "least_and_most_Bader_charge": [2.47, 2.5]}, "N": {"least_and_most_Bader_charge": [-2.5, -1.83]}, "Yb": {"ions_by_number_of_neighbours": {"4": 11, "5": 5}, "shortest_mean_longest_bond_Å": [2.099, 2.207, 2.64], "least_and_most_Bader_charge": [1.88, 1.98]}}}}, "gap_on_the_k-mesh,_which_misses_Γ,_in_a_single_domain_and_with_the_walls_eV": {"r²SCAN+rVV10": [3.74, 3.65], "HSE06": [4.54, 4.44]}, "structure_in_r²SCAN+rVV10": {"about": "The atoms within 2.9 Å of the plane where the domains were joined, in Å.", "cell": [[10.202, 0.0, 0.0], [0.0, 9.982, 0.0], [-0.121, 1.578, 25.886]], "atoms": ["Al -0.408 6.471 -1.933", "N 2.946 6.784 -1.914", "Al -0.365 -0.075 -1.991", "N 2.662 -0.345 -2.056", "Al -0.397 3.468 -1.965", "N 3.087 3.430 -2.205", "Al 4.842 6.569 -1.863", "N 7.920 6.349 -2.016", "Yb 4.867 -0.070 -1.857", "N 7.924 0.146 -1.806", "Al 4.909 3.371 -1.993", "N 7.890 3.362 -1.982", "Al 2.093 8.191 -1.059", "N 0.019 8.229 -0.980", "Yb 2.227 1.647 -1.385", "N 0.060 1.690 -1.447", "Yb 2.401 4.989 -0.944", "N 0.140 4.959 -0.869", "Yb 7.655 8.225 -0.870", "N 5.440 8.068 -0.873", "Al 7.415 1.777 -1.043", "N 5.486 1.853 -0.958", "Al 7.264 4.876 -1.056", "N 5.288 4.950 -0.996", "Al 0.292 8.208 1.025", "N 2.191 8.093 0.808", "Yb -0.068 1.649 0.810", "N 2.104 1.639 0.721", "Al 0.347 5.050 1.080", "N 2.239 5.086 1.192", "Al 5.466 8.305 1.022", "N 7.323 8.483 1.276", "Al 5.600 1.711 0.915", "N 7.645 1.707 0.944", "Al 5.427 4.889 0.902", "N 7.333 4.727 0.819", "Yb 2.775 9.942 1.794", "N -0.316 9.768 2.040", "Yb 2.756 3.213 1.989", "N -0.235 3.501 2.019", "Al 2.907 6.660 1.842", "N -0.215 6.649 1.939", "Al 7.939 10.064 1.982", "N 4.982 10.076 1.776", "Al 8.047 3.369 1.899", "N 4.960 3.257 1.750", "Yb 7.840 6.514 1.925", "N 4.905 6.599 1.823"]}, "run_times": ["r²SCAN+rVV10 relaxation of the unit cell, with starts or steps proposed by the learned potential PET-MAD, and its Berry phases (4 atoms): 26 s on 8 vCPUs (AMD EPYC).", "r²SCAN+rVV10 relaxations and elastic bands of a clean wall in the DFT code, with starts or steps proposed by the learned potential PET-MAD (36 atoms): 259 s on 8 vCPUs (AMD EPYC).", "r²SCAN+rVV10 single points, with a search for lower electronic states (36 atoms): 39 s on 8 vCPUs (AMD EPYC).", "r²SCAN+rVV10 relaxations of the alloy's two single domains, in the DFT code, with starts or steps proposed by the learned potential PET-MAD (216 atoms): 621 s on 16 vCPUs (AMD EPYC).", "r²SCAN+rVV10 relaxations of the alloy with the wall at one place, in the DFT code, with starts or steps proposed by the learned potential PET-MAD, 5 runs (216 atoms): 267 to 386 s each on 16 vCPUs (AMD EPYC, Intel Xeon).", "r²SCAN+rVV10 elastic bands of one step of the wall, in the DFT code, with starts or steps proposed by the learned potential PET-MAD, 3 runs (216 atoms): 1,859 to 3,688 s each on 16 vCPUs (AMD EPYC).", "r²SCAN+rVV10 single points, with a search for lower electronic states (216 atoms): 1,425 s on 16 vCPUs (AMD EPYC).", "r²SCAN relaxation of the unit cell, with starts or steps proposed by the learned potential PET-MAD, and its Berry phases (4 atoms): 22 s on 8 vCPUs (AMD EPYC).", "r²SCAN single points, with a search for lower electronic states (216 atoms): 1,321 s on 16 vCPUs (AMD EPYC).", "PBEsol relaxation of the unit cell, with starts or steps proposed by the learned potential PET-MAD, and its Berry phases (4 atoms): 20 s on 8 vCPUs (AMD EPYC).", "PBEsol single points, with a search for lower electronic states (216 atoms): 874 s on 16 vCPUs (AMD EPYC).", "LDA relaxation of the unit cell, with starts or steps proposed by the learned potential PET-MAD, and its Berry phases (4 atoms): 17 s on 8 vCPUs (AMD EPYC).", "LDA single points, with a search for lower electronic states (216 atoms): 964 s on 16 vCPUs (AMD EPYC).", "HSE06 relaxation of the unit cell, with starts or steps proposed by the learned potential PET-MAD (4 atoms): 19 s on 8 vCPUs (AMD EPYC).", "HSE06 single points, with a search for lower electronic states (216 atoms): 182 s on one H100."]}